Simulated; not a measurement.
{"formula": "MgHg3S4", "space_group": "P-43m", "property": "point defect", "of": {"defect": "Li on Mg's site"}, "method": {"name": "r²SCAN+rVV10 supercell at one k-point, searched from several starting structures in PBEsol, corrected for its size, and set against HSE06's band edges", "program": "VASP 6.6.1, with our DFT code for the band edges and the permittivity, and pydefect 0.10.1 for the correction", "known_error": "Twenty-four acceptors' levels were 0.26 eV from measured ones on average, and mostly too deep; formation energies were 0.5 eV off for Schottky and Frenkel pairs, nearly all in halides, and a like calculation of neutral oxygen vacancies was 0.8 eV off."}, "notes": ["Charges from +3 to −1 were calculated, in a supercell of 48 atoms whose images lie 10.1 Å apart. There, at one mean-value k-point, away from Γ, VASP relaxed 17 defect structures with PBEsol, and then, with r²SCAN+rVV10, the best at each charge that the defect held. A relaxation stops, often at its first step in the second functional, once it is predicted to gain under 4 meV more in the first or 8 meV in the second, and that gain is counted. One that runs out of steps may have up to 50 meV left. The size correction (after Kumagai and Oba) uses a static permittivity of 16.6.", "This Li has no valence electron left to give once the defect's charge is −1, so at +1 the further holes are on the host's atoms. Only the nearest neighbours are listed, so longer bonds may be left out.", "The remaining notes are on the crystal's structure and ground state.", "Without spin–orbit coupling, a narrow gap in r²SCAN+rVV10 of a compound of Sb, Te, Hg or Tl can be too wide as well as too narrow."], "caution": "Some of these results are doubtful; see the notes after them.", "values": {"host_band_gap_eV": 1.37, "stable_charges": [1, -1], "further_charges_may_be_stable": true, "transition_levels": [{"charges": "+1/-1", "above_valence_band_eV": 0.36, "below_conduction_band_eV": 1.01}], "formation_energy_with_fermi_level_at_valence_band_top_eV": {"+1": 0.32, "-1": 1.05}, "formation_energy_with_fermi_level_in_mid_gap_eV": 0.36, "growth_for_these_energies": {"favours_the_defect": "most", "chemical_potentials_from_elements_at_0_K_eV": {"Li": -2.26, "Mg": -3.38}, "in_equilibrium_with": ["the phases into which the crystal would decompose, in its place", "solid MgS from the Materials Project", "solid Li₂S from the Materials Project", "solid MgS₂ (structure by analogy)"]}}, "structure": {"cell": {"a": 5.83}, "sites": [["Mg", "1a", 0, 0, 0], ["Hg", "3c", 0, 0.5, 0.5], ["S", "4e", 0.2422, 0.2422, 0.2422]], "relaxed_in": "r²SCAN+rVV10", "starting_structure": "a calculated one from the Alexandria database"}, "ground_state": {"method": "r²SCAN+rVV10", "program": "our DFT code", "energy_above_hull_meV_per_atom": 54, "magnetic_order": "none"}, "notes_on_the_results": {"notes": ["Aligned by the mean electrostatic potential, HSE06's valence-band top lies 0.35 eV below r²SCAN+rVV10's, and its conduction-band bottom 0.26 eV above r²SCAN+rVV10's, whose gap is 0.76 eV with the supercell's settings. These values leave out spin–orbit coupling, which narrows the ground state's gap by 0.03 eV. Unless it is said below, a deep level stays put while those edges move, so its depth changes by that edge's shift.", "The level (+1/−1) takes more than one electron at once (negative U), and there the charge 0 lies 0.32 eV higher by a hydrogen-like estimate. It isn't clear whether one of its orbitals shifts with a band edge from r²SCAN to HSE06, which leaves its level (+2/+1) unsettled.", "At a charge of −1, it has 4 S at 2.40 Å, where Mg had 4 S at 2.45 Å. At a charge of +1, it has 4 S at 2.29 to 2.40 Å, where Mg had 4 S at 2.45 Å, and lies 0.5 Å off the site, and 2 S atoms have moved 1.0 Å off their sites, and two S have formed a bond of 2.09 Å. At a charge of +2, with one unpaired electron and 49% of the atoms' spin on two S, it has 4 S at 2.29 to 2.41 Å, where Mg had 4 S at 2.45 Å, and lies 0.5 Å off the site, and 2 S atoms have moved 1.0 Å off their sites, and two S have formed a bond of 2.03 Å.", "These energies put the crystal 54 meV per atom above its competing phases of other formulas, so it is taken as level with them, which narrows the chemical potentials' range or fixes them.", "At a charge of +2 the last hole lies on the host, is repelled by the defect, and is bound by less than the valence-band top moves from r²SCAN to HSE06, so that charge isn't counted. Whether a charge more positive than +1 is stable isn't known, since that turns on an energy that this method can't give.", "These numbers aren't settled, and are only for information. With the Fermi level at the valence-band top, the formation energy came out at 0.37 eV at a charge of +3 and 0.23 eV at +2. Counted from the valence-band top, the runs put the level (+2/+1) at 0.09 eV.", "With the Fermi level less than 0.32 eV below the conduction-band bottom its energy is below zero, so it would form until it had pushed the Fermi level back. No growth is in equilibrium with so unstable a crystal. Its own atoms' chemical potentials are on average 0.05 eV higher than those that are used, and one element's may be many times that, which would shift the formation energies, but not the levels."]}, "run_times": {"this_property": ["Our DFT code, r²SCAN single point, 2 runs (8 atoms): 7 s (54 k-points) and 13 s (256 k-points) on 4 vCPUs (Intel Xeon).", "Our DFT code, r²SCAN single point with band energies, 2 runs (8 atoms, 108 k-points): 5 s (bands at 3 k-points) and 9 s (bands at 51 k-points) on 4 vCPUs.", "Our DFT code, HSE06 single point (8 atoms, 5×5×5 k-mesh): 22 s on 16 vCPUs (AMD EPYC).", "Our DFT code, r²SCAN single point with band energies (8 atoms, 5×5×5 k-mesh, bands at 4 k-points): 6 s on 4 vCPUs (AMD EPYC).", "Our DFT code, r²SCAN DFPT Γ-point phonons, permittivity and Born charges with their ground state (8 atoms, 108 k-points, 9×9×9 k-mesh for the density and further k-points of its own for the field's response): 50 s on 16 vCPUs (AMD EPYC).", "pydefect, finite-size charge corrections, 21 runs: 2 to 3 s each on 4 vCPUs, summing to 51 s.", "Its runs, timed or not, include those on the perfect crystal, and any on an element, but not those behind its hull of competing phases."]}}